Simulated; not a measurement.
{"formula": "La3SeS2", "space_group": "Immm", "property": "orbital make-up of the electronic states", "method": {"name": "r²SCAN+rVV10, with Löwdin's projections of the states", "program": "our DFT code", "known_error": "In our tests on 61 crystals, our DFT code and VASP agreed within 0.05 eV on a centre and 1 point on a share nine times in ten, but another choice of orbitals often changes a share by 10 to 60% of itself, and typically moves a centre by 0.1 eV, or by 0.3 for an early metal's d and 0.7 for a metal's p."}, "notes": ["Our DFT code projects the states on free atoms' orbitals, made orthogonal by Löwdin's method, and our own script averages over energy, so counts and shares are approximate.", "A shell's centre is the mean energy of the middle 80% of its filled states, over all its element's atoms, and its marks are the means around their 10% and 90% points. Its count includes its share of the bonds, so a formally empty shell has one too.", "Energies are from the Fermi level, and states are counted down to −12 eV, or −17 for La 5d, Se 4p and S 3p. A shell may have gaps between its marks, so its centre is a mean and needn't be a level. Weight in a distant band can pull a mark far out, and the centre too.", "Densities of states are of both spins, and are converged to about 5%, except beside narrow peaks and in dips. Those at the Fermi level are averaged over about 0.1 eV, so beside a steep edge they take in its tail.", "The rest of the states lies in shells that aren't named, such as most elements' outer s, or in no orbital, as between the atoms. Most metals' empty p shells aren't projected on, so their neighbours' counts and shares take in part of that weight.", "The d shell of La is wide enough to take in part of the neighbours' states, so its weight in the filled states and at the Fermi level can be too high.", "The f shell of La is empty in the free atom, so its count is mixed in from other states, and its weight in the filled states and at the Fermi level depends much on the projection.", "These states are calculated without spin–orbit coupling, which would split Se 4p."], "caution": "The crystal's structure or ground state is in some doubt; see the notes after the results.", "values": {"filled_shells": {"La 5d": {"electrons_per_atom": 2.1, "centre_eV": null, "lower_mark_eV": null, "upper_mark_eV": -0.3}, "La 4f": {"electrons_per_atom": 0.2, "centre_eV": -2.37, "lower_mark_eV": -4.9, "upper_mark_eV": -0.1}, "Se 4p": {"electrons_per_atom": 4.4, "centre_eV": -4.44, "lower_mark_eV": -5.4, "upper_mark_eV": -3.8}, "S 3p": {"electrons_per_atom": 4.5, "centre_eV": -4.65, "lower_mark_eV": -5.5, "upper_mark_eV": -4.0}}, "states_at_the_fermi_level_per_eV_per_atom": 0.59, "mean_states_per_eV_per_atom_in_ranges_from_the_fermi_level": {"−1.5 to 0 eV": 0.31, "−0.3 to 0 eV": 0.5, "0 to 0.3 eV": 0.61, "0 to 1.5 eV": 0.97}, "shares_at_the_fermi_level_percent": {"La 5d": 71, "La 4f": 18, "S 3p": 4, "Se 4p": 2, "the rest": 6}, "states_at_the_fermi_level_per_eV_per_atom_of_its_element": {"La 5d": 0.83, "La 4f": 0.21, "Se 4p": 0.065, "S 3p": 0.064}}, "structure": {"cell": {"a": 4.19, "b": 5.943, "c": 12.615}, "sites": [["La", "2a", 0, 0, 0], ["La", "4i", 0, 0, 0.3264], ["Se", "2d", 0.5, 0, 0.5], ["S", "4j", 0.5, 0, 0.1644]], "relaxed_in": "r²SCAN+rVV10", "starting_structure": "a calculated one from the Alexandria database"}, "ground_state": {"method": "r²SCAN+rVV10", "program": "our DFT code", "energy_above_hull_meV_per_atom": 11, "magnetic_order": "none"}, "notes_on_the_results": {"notes": ["Part of La 5d lies far down, among the s bands, which pull its lower mark down to −9.5 eV, and can pull its centre too, which comes out at −3.38 eV, so neither is given as a value.", "Within 1.5 eV of the Fermi level the density of states, per eV and atom and averaged over about 0.1 eV, is highest (3.34) at the upper end of that range. Within 1.5 eV of the Fermi level it is lowest (0.12) at the lower end of that range.", "The remaining notes are on the crystal's structure and ground state.", "Another structure of this formula, one from OQMD in space group P-3m1, lies 8 meV per atom below the crystal."]}, "run_times": {"this_property": ["Our DFT code, r²SCAN+rVV10 single point with density of states (6 atoms, 9×9×9 k-mesh, 17×17×17 k-mesh for the density of states): 27 s on 16 vCPUs (AMD EPYC)."]}}